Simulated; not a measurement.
{"formula": "ScSe", "space_group": "P-6m2", "property": "magnetic ground state among collinear orders", "method": {"name": "r²SCAN", "program": "dft", "known_error": "On metals with no moment on V to Ni or in an f shell in our tests, it told rightly whether a magnet has a net moment or is an antiferromagnet in 4 of 7, gave moments to 7 of 18 that have no magnetic order, and made weak magnets' moments several times too large. Its competing phases and elements may have used any of our builds. Put on one zero, their energies agreed within 0.13 meV per atom in nine of ten, but about one magnetic run in fifty ended in another state."}, "notes": ["The moments are spins alone, and a site's is that within a sphere whose radius is about 0.4 of its atom's shortest bond.", "r²SCAN can give a metal moments that are too large, or that the real one lacks, and can choose the wrong order."], "caution": "Some of these results are doubtful; see the notes after them.", "structure": {"cell": {"a": 3.668, "c": 3.56}, "sites": [["Sc", "1a", 0, 0, 0], ["Se", "1d", "1/3", "2/3", 0.5]], "relaxed_in": "r²SCAN", "starting_structure": "a calculated one from the Alexandria database"}, "values": {"magnetic_order": "ferromagnetic", "kind_of_order_is_decided_in_this_method": true, "net_moment_μB_per_formula_unit": 0.88, "magnetisation_T": 0.25, "site_moments_μB": {"Sc": 0.46}, "spin_polarisation_at_fermi_level_percent": -18, "list_of_orders": [{"order": "parallel spins", "energy_meV_per_magnetic_atom": 0}, {"order": "spins opposed in half of the Sc–Sc pairs at 3.56 Å, half at 5.11 Å and none at 6.35 Å", "energy_meV_per_magnetic_atom": 18.1}, {"order": "spins opposed in all of the Sc–Sc pairs at 3.56 Å, all at 5.11 Å and none at 6.35 Å", "energy_meV_per_magnetic_atom": 42}, {"order": "spins opposed in all of the Sc–Sc pairs at 3.56 Å, 1/3 at 5.11 Å and 2/3 at 6.35 Å (0.2 μB on Sc)", "energy_meV_per_magnetic_atom": 55}]}, "ground_state": {"method": "r²SCAN", "program": "dft", "energy_above_hull_meV_per_atom": 62}, "notes_on_the_results": {"notes": ["By their coarse meshes of k-points, the list's energies can be several meV off.", "The polarisation is averaged over about 0.1 eV, and is negative since it favours the minority spin.", "The crystal lies 62 meV per atom above another structure of this formula, one built by analogy with a form of ScTe, in space group P6_3/mmc.", "Another structure of this formula, a measured one (COD 1537916) in space group Fm-3m, lies 29 meV per atom below the crystal.", "This is the lowest state found from eight collinear starts. The list's distances and energies, per Sc, are from rougher runs with fewer k-points, on the structure relaxed from parallel spins. With the two compared states relaxed and with the full k-points, the best other state of short period (spins opposed in all of the pairs at 3.56 Å, all at 5.11 Å and none at 6.35 Å) lies 42 meV per Sc higher. An order that turns over less often, as with two layers up and two down, or unevenly, as with one spin in four, lies closer to parallel spins, at +18.4 meV per Sc with the full k-points, but isn't counted as the best other state. The list leaves out further states, from +62 up."]}}